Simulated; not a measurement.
{"formula": "MnCo2Ga3", "space_group": "P4/mmm", "property": "magnetic ground state among collinear orders", "method": {"name": "r²SCAN", "program": "dft", "known_error": "On metals of V to Ni other than oxides and halides in our tests, it told rightly whether a magnet has a net moment or is an antiferromagnet in 82 of 96, made strong magnets' net moments 14% too large on average, and gave moments to 13 of 22 that have no magnetic order. Its competing phases and elements may have used one too. Put on one zero, their energies agreed within 0.13 meV per atom in nine of ten, but about one magnetic run in fifty ended in another state."}, "notes": ["The moments are spins alone, and a site's is that within a sphere whose radius is about 0.4 of its atom's shortest bond.", "A label such as Ga2 counts that element's sites, in the structure's order.", "r²SCAN puts the magnetic metals Cr, Fe and Co too low in energy beside many of their compounds, so one that has been made can seem unstable, most of all where that element is among its competing phases.", "r²SCAN can give a metal moments that are too large, or that the real one lacks, and can choose the wrong order."], "caution": "Some of these results are doubtful; see the notes after them.", "values": {"magnetic_order": "antiferromagnetic", "kind_of_order_is_decided_in_this_method": true, "net_moment_μB_per_formula_unit": 0.0, "site_moments_μB": {"Mn": [3.33, -3.33], "Co": [0.59, -0.59], "Ga2": [0.05, -0.05]}, "list_of_orders": [{"order": "the ground state's order (spins opposed in none of the Mn–Mn pairs at 2.79 Å and all at 9.52 Å)", "energy_meV_per_magnetic_atom": -10.4}, {"order": "parallel spins on Mn with Co opposed", "energy_meV_per_magnetic_atom": 0}, {"order": "parallel spins on Mn with Co opposed and other moments on Co", "energy_meV_per_magnetic_atom": 2.3}, {"order": "spins opposed in all of the Mn–Mn pairs at 2.79 Å and none at 9.52 Å", "energy_meV_per_magnetic_atom": 33}]}, "structure": {"cell": {"a": 2.803, "c": 9.469}, "sites": [["Mn", "1a", 0, 0, 0], ["Co", "2g", 0, 0, 0.346], ["Ga", "1d", 0.5, 0.5, 0.5], ["Ga", "2h", 0.5, 0.5, 0.1894]], "relaxed_in": "r²SCAN", "starting_structure": "a calculated one from the Alexandria database"}, "ground_state": {"method": "r²SCAN", "program": "dft", "energy_above_hull_meV_per_atom": 51}, "notes_on_the_results": {"notes": ["By their coarse meshes of k-points, the list's energies can be several meV off.", "Spins are parallel out to 2.80 Å, and opposed in all of the Co–Co pairs at 2.92 Å and in all of the Co–Mn pairs at 3.28 Å. The spins form alternating (001) layers, 2.9 to 3.3 Å apart.", "This is the lowest state found from 13 collinear starts. The list's distances and energies, per Mn or Co atom, are from rougher runs with fewer k-points, on the structure relaxed from parallel spins. With the two compared states relaxed and with the full k-points, this state lies 8.8 meV per Mn or Co atom below the state whose large Mn spins are parallel. The list leaves out further states, from +59 up."]}}